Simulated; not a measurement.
{"formula": "BeO", "crystal": "BeO", "space_group": "P6_3mc", "property": "how much a point defect lowers the lattice thermal conductivity", "of": {"defect": "P on O's site", "site": "2b (0.3333, 0.6667, 0.3779)", "charge": -1, "unpaired_electrons": 0, "guest's_distance_from_that_site_in_r²SCAN_Å": 0.0, "masses_amu": {"P": 31.0, "O": 16.0}, "1e20_per_cm3_as_percent_of_the_atoms": 0.069}, "series": ["Defects on O's site in BeO, at a charge of −1, as scatterers of heat", "P on O's site in BeO, at each charge, as a scatterer of heat", "P on O's site in different crystals, at a charge of −1, as a scatterer of heat"], "method": {"programs": "VASP 6.6.1 for the forces, phono3py 4.13 for three-phonon scattering and the Boltzmann equation, FourPhonon 1.3 for four-phonon scattering, and our own scripts for the sum over the three lowest branches, isotope scattering (by Tamura's formula), relaxations, force constants and T-matrix", "steps": ["The defect's spin and starting structure were taken from a separate search of ours in VASP, among several structures.", "It was relaxed in r²SCAN in supercells of 72 and 192 sites, and from r²SCAN's structure in HSE06 and in PBEsol in 72, each at that method's own lattice constants, in a uniform background charge. Since one k-point can distort a defect in the small supercell, r²SCAN relaxed it there with 3 symmetric ones, and the force that one alone then leaves was taken out of the other two methods' relaxations. Its distances and stretching constants are given for the large supercell in r²SCAN, and for the small one in the other two.", "In each of those, force constants were calculated for the guest and its first neighbours, and for any far-moved or spin-bearing atoms and their neighbours, by moves of ±0.02 Å, with symmetry used for equivalent atoms. In r²SCAN's small supercell that was done for the nearest 18 atoms, out to about the second neighbours, and every method takes the outer ones' part from there. HSE06 and PBEsol take the change from the small supercell to the large one from r²SCAN. Further out, to about 7 Å, the change in the force constants comes from the defect's strain and the pure crystal's third-order constants.", "Each phonon's rate of scattering is the T-matrix's, which holds to all orders for one defect in an endless crystal (after Mingo and others, 2010). It's averaged over the defect's orientations, multiplied by the concentration, and added to the phonon's other rates. A rate that is given for a frequency is a weighted mean over the phonons within about 12% of it, each scaled to it as the fourth power (or within about 20% and as the square, for the pure crystal's). So near a sharp resonance it can be far from the rate at that very frequency. Mass and bonds interfere, so their separate parts don't add up to the whole. A resonance here is a frequency at which one scattering channel's phase shift rises through an odd multiple of π/2, where that channel scatters as strongly as it can. It may be sharp or very broad, and is counted only if the shift goes on by at least 0.1π before it falls back. The shifts are found with the crystal's spectrum smoothed over about 0.2% of its highest frequency, so a resonance that needs a sharper feature of that spectrum, such as a flat band's edge, isn't counted. In 200 tests on coarser grids of frequencies and wavevectors, 96% gave the same result within 3%. In the others the lowest resonance moved by up to 60%, or was found on only one grid.", "The pure crystal was relaxed in each method, at 0 K and with no thermal expansion. HSE06's was relaxed in r²SCAN with the hybrid's change in the forces and stress added, as found in a supercell of 72 atoms.", "Its harmonic force constants come from moving each atom by ±0.02 Å, in r²SCAN in a supercell of 192 atoms. HSE06's and PBEsol's are those, plus the method's own difference from r²SCAN in 72 atoms. Each supercell has one k-point, away from Γ, and a cutoff of 420 eV. The dipoles' long-range part has VASP's Born charges in PBEsol, and the electronic permittivity in r²SCAN from our DFT code. It's multiplied by 0.97 in HSE06 and 0.87 in PBEsol, as fitted to their distant force constants.", "Its third- and fourth-order constants were fitted to the forces in small, randomly shaken supercells, in r²SCAN and in PBEsol. HSE06 has no fit of its own. It takes r²SCAN's, with the third order multiplied by 1.06, the ratio of the two methods' cubic forces in one shaken supercell.", "The conductivity is the lattice's alone, with three-phonon, four-phonon and natural isotope scattering, and is a mean over directions unless one is named. Relaxation times were summed over a mesh of 10,625 wavevectors, except in the three lowest branches, which our own script summed over 6,000 distinct ones that crowd towards Γ. There the three- and four-phonon rates are interpolated, with the three-phonon ones near Γ calculated on meshes two and four times as fine. For longer waves than were calculated, both are taken to fall as the square of the frequency. What the full solution of the Boltzmann equation adds to the relaxation times' result was taken from a mesh of 2,025 wavevectors, and the tunnelling between branches was added."], "known_error": "This method missed our pass mark against measurements at 300 K. For 11 impurities that give few free carriers, r²SCAN's added thermal resistivity is typically off by a factor of 1.6, either way, where the mark was 1.5. The worst three are off by 2.5 to 3, and the conductivity itself typically by 22%. Of 21 pairs of their samples that differ clearly, 15 are in the right order. A twelfth impurity gave no result. No oxide is in that check. It's much worse for dopants that give free carriers. For five in Si, 3C-SiC and GaN, the measured added resistivity is typically four times r²SCAN's, and can be far more, probably because the carriers' own scattering is left out. So these values aren't those of a crystal with that many free carriers. The change in the force constants is cut off beyond the nearest atoms, in every method alike. Against r²SCAN's own forces for a frozen sound wave, on ten dopants, that put the bonds' part of the scattering off by about 10% in the middle of the acoustic band, and by a typical factor of 1.5 (2.7 at worst) at the lowest frequencies tested, either way. Against published calculations of 12 defects, r²SCAN's added resistivity is within 40% for nine. For three shallow dopants it's about two to four times smaller than theirs, which we haven't explained."}, "results": {"r²SCAN": {"mean_conductivity_at_300_K_without_free_carriers_W_per_m_K": {"pure": 348, "1e17 per cm³": 347, "1e18 per cm³": 343, "1e19 per cm³": 304, "1e20 per cm³": 170, "1e21 per cm³": 59.1}, "defects_per_cm3_that_lower_it_by": {"a tenth": 7.6e+18, "half": 9.4e+19}, "with_1e20_defects_per_cm3": {"fall_at_300_K_percent": 51, "added_thermal_resistivity_at_300_K_m_K_per_kW": 3.0, "conductivity_at_300_K_with_part_of_the_scattering_W_per_m_K": {"the change of mass alone": 251, "the change of the bonds alone": 189}, "other_conductivities_W_per_m_K": {"across c, at 300 K": {"pure": 346, "with_defects": 165}, "along c, at 300 K": {"pure": 353, "with_defects": 179}, "at 200 K": {"pure": 692, "with_defects": 253}, "at 400 K": {"pure": 228, "with_defects": 134}, "at 600 K": {"pure": 131, "with_defects": 93.8}, "with boundaries that limit free paths to 20 nm, at 300 K": {"pure": 55.0, "with_defects": 41.5}, "with boundaries that limit free paths to 100 nm, at 300 K": {"pure": 155, "with_defects": 85.9}, "with boundaries that limit free paths to 1000 nm, at 300 K": {"pure": 291, "with_defects": 137}}, "below_which_half_of_the_heat_is_carried_by_relaxation_times_at_300_K": {"frequency_THz": {"pure": 11}, "free_path_nm": {"pure": 87}}, "mean_scattering_rates_of_phonons_at_300_K_per_ns": {"3 THz": {"by_the_defects": 0.92, "by_their_mass_alone": 0.15, "by_their_bonds_alone": 0.63, "in_the_pure_crystal": 11}, "4 THz": {"by_the_defects": 3.8, "by_their_mass_alone": 0.51, "by_their_bonds_alone": 2.3, "in_the_pure_crystal": 22}, "6 THz": {"by_the_defects": 44, "by_their_mass_alone": 3.7, "by_their_bonds_alone": 16, "in_the_pure_crystal": 56}, "8 THz": {"by_the_defects": 210, "by_their_mass_alone": 21, "by_their_bonds_alone": 93, "in_the_pure_crystal": 85}, "12 THz": {"by_the_defects": 120, "by_their_mass_alone": 40, "by_their_bonds_alone": 110, "in_the_pure_crystal": 73}, "16 THz": {"by_the_defects": 120, "by_their_mass_alone": 45, "by_their_bonds_alone": 100, "in_the_pure_crystal": 89}}}, "lowest_resonance": {"frequency_THz": 7.7}, "the_guest's_neighbours": [{"to": "3 Be", "distance_Å": 1.91, "stretching_constant_eV_per_Å2": 15.0}, {"to": "1 Be", "distance_Å": 1.93, "stretching_constant_eV_per_Å2": 13.4}], "O's_neighbours_in_the_pure_crystal": [{"to": "3 Be", "distance_Å": 1.64, "stretching_constant_eV_per_Å2": 5.0}, {"to": "1 Be", "distance_Å": 1.65, "stretching_constant_eV_per_Å2": 4.6}], "principal_stiffnesses_against_moving_that_atom_alone_eV_per_Å2": {"P": [29.6, 29.8, 29.8], "O in the pure crystal": [20.6, 20.6, 20.6]}}, "HSE06": {"mean_conductivity_at_300_K_without_free_carriers_W_per_m_K": {"pure": 377, "1e17 per cm³": 377, "1e18 per cm³": 371, "1e19 per cm³": 327, "1e20 per cm³": 179, "1e21 per cm³": 62.2}, "defects_per_cm3_that_lower_it_by": {"a tenth": 7.1e+18, "half": 8.7e+19}, "with_1e20_defects_per_cm3": {"fall_at_300_K_percent": 53, "added_thermal_resistivity_at_300_K_m_K_per_kW": 2.9, "conductivity_at_300_K_with_part_of_the_scattering_W_per_m_K": {"the change of mass alone": 271, "the change of the bonds alone": 201}, "other_conductivities_W_per_m_K": {"across c, at 300 K": {"pure": 374, "with_defects": 174}, "along c, at 300 K": {"pure": 385, "with_defects": 188}, "at 200 K": {"pure": 749, "with_defects": 267}, "at 400 K": {"pure": 249, "with_defects": 142}, "at 600 K": {"pure": 146, "with_defects": 101}, "with boundaries that limit free paths to 20 nm, at 300 K": {"pure": 56.8, "with_defects": 42.6}, "with boundaries that limit free paths to 100 nm, at 300 K": {"pure": 162, "with_defects": 88.8}, "with boundaries that limit free paths to 1000 nm, at 300 K": {"pure": 312, "with_defects": 142}}, "below_which_half_of_the_heat_is_carried_by_relaxation_times_at_300_K": {"frequency_THz": {"pure": 11}, "free_path_nm": {"pure": 92}}, "mean_scattering_rates_of_phonons_at_300_K_per_ns": {"3 THz": {"by_the_defects": 0.95, "by_their_mass_alone": 0.14, "by_their_bonds_alone": 0.66, "in_the_pure_crystal": 12}, "4 THz": {"by_the_defects": 3.9, "by_their_mass_alone": 0.5, "by_their_bonds_alone": 2.4, "in_the_pure_crystal": 22}, "6 THz": {"by_the_defects": 45, "by_their_mass_alone": 3.5, "by_their_bonds_alone": 17, "in_the_pure_crystal": 51}, "8 THz": {"by_the_defects": 210, "by_their_mass_alone": 20, "by_their_bonds_alone": 87, "in_the_pure_crystal": 75}, "12 THz": {"by_the_defects": 130, "by_their_mass_alone": 40, "by_their_bonds_alone": 120, "in_the_pure_crystal": 73}, "16 THz": {"by_the_defects": 120, "by_their_mass_alone": 41, "by_their_bonds_alone": 98, "in_the_pure_crystal": 85}}}, "lowest_resonance": {"frequency_THz": 7.8}, "the_guest's_neighbours": [{"to": "3 Be", "distance_Å": 1.89, "stretching_constant_eV_per_Å2": 16.4}, {"to": "1 Be", "distance_Å": 1.92, "stretching_constant_eV_per_Å2": 13.8}], "O's_neighbours_in_the_pure_crystal": [{"to": "3 Be", "distance_Å": 1.64, "stretching_constant_eV_per_Å2": 5.5}, {"to": "1 Be", "distance_Å": 1.65, "stretching_constant_eV_per_Å2": 5.1}], "principal_stiffnesses_against_moving_that_atom_alone_eV_per_Å2": {"P": [29.9, 30.0, 30.0], "O in the pure crystal": [21.4, 21.4, 21.4]}}, "PBEsol": {"mean_conductivity_at_300_K_without_free_carriers_W_per_m_K": {"pure": 366, "1e17 per cm³": 366, "1e18 per cm³": 361, "1e19 per cm³": 318, "1e20 per cm³": 175, "1e21 per cm³": 61.3}, "defects_per_cm3_that_lower_it_by": {"a tenth": 7.1e+18, "half": 8.9e+19}, "with_1e20_defects_per_cm3": {"fall_at_300_K_percent": 52, "added_thermal_resistivity_at_300_K_m_K_per_kW": 3.0, "conductivity_at_300_K_with_part_of_the_scattering_W_per_m_K": {"the change of mass alone": 267, "the change of the bonds alone": 196}, "other_conductivities_W_per_m_K": {"across c, at 300 K": {"pure": 362, "with_defects": 169}, "along c, at 300 K": {"pure": 376, "with_defects": 186}, "at 200 K": {"pure": 738, "with_defects": 261}, "at 400 K": {"pure": 241, "with_defects": 138}, "at 600 K": {"pure": 140, "with_defects": 97.8}, "with boundaries that limit free paths to 20 nm, at 300 K": {"pure": 55.7, "with_defects": 41.9}, "with boundaries that limit free paths to 100 nm, at 300 K": {"pure": 158, "with_defects": 86.3}, "with boundaries that limit free paths to 1000 nm, at 300 K": {"pure": 301, "with_defects": 137}}, "below_which_half_of_the_heat_is_carried_by_relaxation_times_at_300_K": {"frequency_THz": {"pure": 10}, "free_path_nm": {"pure": 91}}, "mean_scattering_rates_of_phonons_at_300_K_per_ns": {"3 THz": {"by_the_defects": 1.2, "by_their_mass_alone": 0.16, "by_their_bonds_alone": 0.81, "in_the_pure_crystal": 12}, "4 THz": {"by_the_defects": 5.1, "by_their_mass_alone": 0.57, "by_their_bonds_alone": 3.0, "in_the_pure_crystal": 22}, "6 THz": {"by_the_defects": 76, "by_their_mass_alone": 4.2, "by_their_bonds_alone": 25, "in_the_pure_crystal": 49}, "8 THz": {"by_the_defects": 180, "by_their_mass_alone": 25, "by_their_bonds_alone": 110, "in_the_pure_crystal": 70}, "12 THz": {"by_the_defects": 130, "by_their_mass_alone": 36, "by_their_bonds_alone": 110, "in_the_pure_crystal": 74}, "16 THz": {"by_the_defects": 120, "by_their_mass_alone": 42, "by_their_bonds_alone": 91, "in_the_pure_crystal": 94}}}, "lowest_resonance": {"frequency_THz": 6.9}, "the_guest's_neighbours": [{"to": "3 Be", "distance_Å": 1.9, "stretching_constant_eV_per_Å2": 15.5}, {"to": "1 Be", "distance_Å": 1.93, "stretching_constant_eV_per_Å2": 13.0}], "O's_neighbours_in_the_pure_crystal": [{"to": "3 Be", "distance_Å": 1.65, "stretching_constant_eV_per_Å2": 5.6}, {"to": "1 Be", "distance_Å": 1.65, "stretching_constant_eV_per_Å2": 5.1}], "principal_stiffnesses_against_moving_that_atom_alone_eV_per_Å2": {"P": [27.6, 27.8, 27.8], "O in the pure crystal": [20.1, 20.1, 20.2]}}}, "agreement": "At 300 K, 1e20 of these defects per cm³ lower the mean conductivity by 51% in r²SCAN, 53% in HSE06 and 52% in PBEsol. So the methods agree closely on the added resistivity, whose largest value is 1.03 times the smallest. Beside that of the O that it replaces, the guest's mean stiffness is 44% higher in r²SCAN, 40% higher in HSE06 and 38% higher in PBEsol. In every method the change of the bonds alone scatters more than that of mass. The lowest resonance is at 7.7 THz in r²SCAN, 7.8 THz in HSE06 and 6.9 THz in PBEsol.", "structure": {"host": {"cell_in_Å": {"r²SCAN": {"a": 2.693, "c": 4.374}, "HSE06": {"a": 2.684, "c": 4.36}, "PBEsol": {"a": 2.694, "c": 4.376}}, "sites_in_r²SCAN": [["Be", "2b", 0.3333, 0.6667, 0.0001], ["O", "2b", 0.3333, 0.6667, 0.3779]], "starting_structure": "a measured one from the Crystallography Open Database"}, "the_guest's_place_in_r²SCAN_as_fractions_of_the_cell": [0.333, 0.667, 0.378], "nearby_atoms_in_r²SCAN_in_Å_from_the_guest_with_x_along_a_and_y_in_the_plane_of_a_and_b": [["P", 0.0, 0.0, 0.0], ["Be", -1.56, -0.9, 0.63], ["Be", 1.56, -0.9, 0.63], ["Be", 0.0, 1.8, 0.63], ["Be", 0.0, 0.0, -1.93], ["Be", 0.0, 0.0, 2.58], ["O", -1.39, 2.44, 0.0], ["O", 1.42, -2.42, 0.0], ["O", 2.81, -0.02, 0.0], ["O", 1.39, 2.44, 0.0], ["O", -2.81, -0.02, 0.0], ["O", -1.42, -2.42, 0.0], ["O", 1.43, -0.83, 2.28], ["O", 1.4, -0.81, -2.31], ["O", 0.0, 1.65, 2.28], ["O", 0.0, 1.62, -2.31], ["O", -1.43, -0.83, 2.28], ["O", -1.4, -0.81, -2.31]]}, "notes": {"on all the methods": ["These values are for this defect alone, spread at random, with no clusters or precipitates. The higher concentrations may be far more than the crystal can dissolve.", "A charged defect comes with free carriers or with other defects that balance its charge, and their own scattering is left out, as is any heat that carriers conduct. For a shallow dopant, the free carriers can scatter more than the dopant does.", "The charge's pull on the ions is included only within the supercell. In 16 tests in r²SCAN, carrying it on to 11 Å by Coulomb's law typically raised the added resistivity by about 10% (from −4 to +21%), so it's probably a little low here, unless other charges screen that pull. The rates at the lowest frequencies typically rose by half, and at most nearly threefold, while some others fell. In 56 more tests it moved the lowest resonance by over 10% in about a tenth, and at most by a factor of two.", "Spin–orbit coupling is left out.", "In r²SCAN, the added resistivity at 1e20 per cm³ changes by 1% without the finest mesh of wavevectors, by relaxation times, and by 22% if the second neighbours' own force constants come from the strain alone. So the change in the bonds reaches far, and some of it probably lies beyond the atoms that were moved.", "The pure crystal's own force constants and scattering rates were calculated once beforehand, in 112 core-hours, which the runs below leave out.", "VASP prints its BRMIX warning once in a charged cell's first, rough run, since that starts from neutral atoms' density. That one is harmless."]}, "run_times": ["r²SCAN relaxation in VASP (72 atoms): 408 s on 32 vCPUs (AMD EPYC).", "r²SCAN relaxation in VASP, 2 runs (72 to 192 atoms): 43 to 629 s each on 16 vCPUs (AMD EPYC).", "r²SCAN force constants in VASP, 3 runs (72 to 192 atoms): 924 to 1,324 s each on 16 vCPUs (AMD EPYC, Intel Xeon).", "the change in the force constants, and the supercell's stability, 4 runs: 1 to 3 s each on 4 vCPUs (AMD EPYC, Intel Xeon).", "the T-matrix, and the Boltzmann equation in phono3py, 3 runs: 201 to 313 s each on 16 vCPUs (AMD EPYC, Intel Xeon).", "the scattering's phase shifts, for any resonances, 3 runs: 64 to 70 s each on 16 vCPUs (AMD EPYC, Intel Xeon).", "HSE06 relaxation in VASP (72 atoms): 218 s on 16 vCPUs (AMD EPYC).", "HSE06 force constants in VASP (72 atoms): 862 s on 16 vCPUs (AMD EPYC).", "PBEsol relaxation in VASP (72 atoms): 61 s on 16 vCPUs (AMD EPYC).", "PBEsol force constants in VASP (72 atoms): 248 s on 16 vCPUs (AMD EPYC)."]}